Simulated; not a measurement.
{"subject": "A step of wet etching: the Si–O bond of Si(OH)₃–OSi(OH)₃, attacked in water by H₃O⁺ (hydrolysis), with 2 further water molecules", "context": "The cluster is a free molecule that stands for one site of SiO₂, with no lattice to hold it. The etchant is met in acid baths. Clusters and etchants are crossed systematically, so this needn't be a workable etch, and one step's rate isn't a film's etch rate.", "cluster_smiles": "O[Si](O)(O)[O:2][Si:1](O)(O)O", "etchant_smiles": "[OH3+:3]", "numbered_atoms": "1 is the centre, 2 leaves it, and 3 or an atom like it attacks. Protons on N, O, S and halogens are free to move, so the names are of the starting forms.", "total_charge": 1, "method": {"search": "A learned potential (OrbMol-v2), with a correction for the solvent that we fitted to DFT, searched at random for the complexes, intermediates and saddles, with protons passing directly or by way of the other molecules. It kept only paths on which the named etchant breaks the named bond, though a water may bind the centre too, and which leave the cluster's other bonds whole. So an attack by another of the molecules, on another bond or on a capping group may be faster. Most of that search ran on a quicker network that we taught to copy the potential, which then refined the lowest. All structures are closed shells, so no path by way of radicals, or of the solid's own electrons and holes, was searched.", "structures_and_vibrations": "B3LYP-D4 in PySCF, in a C-PCM continuum of water with SMD's radii (but at least 2 Å for metals), then converged the lowest candidates, followed each saddle downhill to both its ends by relaxations in short steps, and gave the vibrations, by differences of its forces. Its basis is def2-SVP on H to F, and def2-TZVP on heavier atoms without the main groups' f functions, with diffuse functions on N, chalcogens and halogens. Every structure, vibration and energy here is from DFT or beyond. ", "energies": "Final energies are single points by PySCF, in the def2-TZVPD basis with density fitting, in SMD's continuum of water at 25 °C, with SMD18's radii for Br and I and at least 2 Å for each metal. Elements past Kr have def2's scalar-relativistic core potentials, and there is no other relativity, no spin–orbit coupling and no counterpoise correction. The second continuum is C-PCM, with 1.2 times the van der Waals radii (1.32 Å for H, and at least 2.4 Å for metals) and no surface tensions. The values in a vacuum are on the same structures. There most ions with two or more negative charges don't bind their last electrons, which only the basis holds in. CCSD(T) is a composite estimate of its basis limit in a vacuum, with ωB97M-V's solvation energy added: Hartree–Fock in quadruple zeta, MP2's correlation extrapolated from triple and quadruple zeta (both by PySCF), and Psi4's DLPNO-CCSD(T) less its local MP2 in triple zeta, with its normal cut-offs, but for a tight one on pairs and looser ones on triples. The bases are jun-cc-pV(n+d)Z for H, B to F and Al to Cl, cc-pwCVnZ for the d block, and aug-cc-pwCVnZ less its highest diffuse shell for the heavier p block, with core potentials from Cu on. The d block's outer cores and the heavier p block's d shells are correlated, and other cores are frozen. On 14 small reactions of ours, the local approximation was 0.014 eV (0.6% of their mean size) from canonical CCSD(T) on average, and at most 0.04 eV (3%), and bound every complex a little too weakly.", "charges_and_bond_orders": "Charges, Wiberg's bond orders (both in intrinsic atomic orbitals) and frontier levels are ωB97M-V's in SMD. Atoms are numbered by their lines in that point's own structure, and angles are in degrees.", "free_energies": "A free energy adds to each method's energy the zero-point and thermal terms of a rigid rotor and harmonic oscillator, with Grimme's free-rotor entropy for soft modes, at 1 mol/L. Each state is the lowest arrangement that was found for it, with no symmetry number or entropy of conformers, so values are for one bond. Changes of conformer and of hydrogen bonds, the moves of protons away from an intermediate's centre or within the reactants' and products' complexes, and a metal's uptake of water are all taken to be fast.", "barriers_and_rates": "The barrier is the largest rise in free energy along the path, from the separate reactants, their complex, or any intermediate that is reached before that rise's top. B3LYP-D4, with estimated thermal terms, judges which minima off the path are so reached. But where such a minimum seemed deep enough to raise the barrier, and its way in lay within about 30 kJ/mol of that top, ωB97M-V at 25 °C settles it for all methods. Every method's barrier is along the path that is lowest by ωB97M-V, which needn't be its own lowest. Rates are Eyring's, with no tunnelling or recrossing. The continuum is that of pure water at 25 °C at every temperature, which is a rough stand-in for a hot or concentrated bath, and its own entropy is counted in the energy. Bringing molecules together costs a gas's entropy here, so a barrier from the separate reactants probably grows too fast with temperature, by roughly 15 kJ/mol in 100 K, and these rates give no reliable activation energy."}, "known_errors": "These calculations missed their check against measurements, in every method. On 31 measured rates of molecules in water, ωB97M-V's barriers are 13 kJ/mol (17%) off on average, which is over a hundredfold in rate. It orders 49 of 53 clearly different pairs of molecules' rates rightly, but its differences are about as far off as the measured ones are large. Against 19 etch rates of Si, Ge and their compounds, each taken as one site's barrier, it's 27 kJ/mol (30%) off, and orders only 16 of 21 clear pairs rightly, so it doesn't predict selectivities. Its 22 activation energies are 30 kJ/mol (51%) too low on average. No molecule tested an oxidation, fluoride's attack on Si, or any bond of Si or Ge but Si–O, and nothing tested HfO₂, ZrO₂, a low-k film or any III–V compound but AlN. For Si–O bonds, ωB97M-V's barriers are 13 kJ/mol (19%) too high on average for four methylsiloxanes with H₃O⁺ and OH⁻, but 30 (30%) too low against six etch rates of silica. H₃O⁺ has to stay beside the bond, and one of its own few waters attacks, so its barrier is probably higher than in a bath. Water's own path also runs in such a bath, so a barrier above water's doesn't mean that this etchant slows the step. In our own tests, three new searches in place of the one, with an earlier and less thorough way of following them up, moved 102 barriers by 4 kJ/mol (6%) on average, 13 of them by over 10, and by at most 26. Converging and vibrating the structures again in a triple-zeta basis on every atom moved 21 smaller cases' barriers by 1.2 kJ/mol (1.4%) on average, and by at most 4. The forces leave out the grid's response. Adding it, on a finer grid, moved 34 structures' free energies by 0.3 kJ/mol on average (0.4% of a typical barrier), and by at most 3.", "separate_reactants": {"about": "The zero of every level is the cluster alone at 1 mol/L, and the etchant together with its waters at 1 mol/L, each in the continuum.", "cluster": {"centre": "Si6", "centre's_charge": 1.98, "centre's_neighbours": [{"atoms": "Si6–O5", "group": "O(Si), which leaves", "length_ang": 1.624, "bond_order": 0.7, "charge": -1.03, "hydrogen_bonds_accepted": 0}, {"atoms": "Si6–O7", "group": "OH", "length_ang": 1.631, "bond_order": 0.75, "charge": -0.92, "hydrogen_bonds_accepted": 0, "angle_from_the_leaving_atom": 113}, {"atoms": "Si6–O8", "group": "OH", "length_ang": 1.633, "bond_order": 0.75, "charge": -0.92, "hydrogen_bonds_accepted": 0, "angle_from_the_leaving_atom": 106}, {"atoms": "Si6–O9", "group": "OH", "length_ang": 1.634, "bond_order": 0.76, "charge": -0.92, "hydrogen_bonds_accepted": 0, "angle_from_the_leaving_atom": 110}], "highest_filled_eV": -11.518, "lowest_empty_eV": 0.468}, "etchant_with_its_waters": {"molecules": "H₃O⁺ + 2 H₂O", "highest_filled_eV": -12.399}}, "mechanism": "associative: the centre takes a new group, and the bond breaks afterwards", "lowest_path_found": [{"point": "the reactants' complex", "molecules": "Si₂H₆O₇ + H₃O⁺ + 2 H₂O", "energy_without_thermal_terms_by_ωB97M-V_kJ_per_mol": -49.3, "centre": "Si6", "centre's_charge": 1.98, "centre's_neighbours": [{"atoms": "Si6–O5", "group": "O(Si), which leaves", "length_ang": 1.609, "bond_order": 0.73, "charge": -1.02, "hydrogen_bonds_accepted": 0}, {"atoms": "Si6–O7", "group": "OH", "length_ang": 1.649, "bond_order": 0.71, "charge": -0.87, "hydrogen_bonds_accepted": 1, "angle_from_the_leaving_atom": 105}, {"atoms": "Si6–O8", "group": "OH", "length_ang": 1.624, "bond_order": 0.78, "charge": -0.9, "hydrogen_bonds_accepted": 0, "angle_from_the_leaving_atom": 114}, {"atoms": "Si6–O9", "group": "OH", "length_ang": 1.635, "bond_order": 0.73, "charge": -0.89, "hydrogen_bonds_accepted": 1, "angle_from_the_leaving_atom": 106}]}, {"point": "saddle 1", "what": "Between the two ends of its descents, Si6–O11 forms and H19 moves from O10 to O5.", "unstable_mode_per_cm": "425i", "that_mode_mostly_changes": ["O10–H19", "O5–H19"], "free_energy_at_25_C_kJ_per_mol": {"ωB97M-V": 74.9, "PBE0-D3(BJ)": 77.7, "r²SCAN-D4": 73.0, "LC-ωPBE-D3(BJ)": 78.4, "ωB97M-V in C-PCM": 71.7}, "energy_without_thermal_terms_by_ωB97M-V_kJ_per_mol": 18.0, "note": "By ωB97M-V, with the thermal terms, it lies under a neighbouring minimum, and so is no barrier from that side.", "centre": "Si6", "centre's_charge": 1.9, "centre's_neighbours": [{"atoms": "Si6–O5", "group": "OH(Si), which leaves", "length_ang": 1.774, "bond_order": 0.5, "charge": -0.9, "hydrogen_bonds_accepted": 0}, {"atoms": "Si6–O7", "group": "OH", "length_ang": 1.647, "bond_order": 0.73, "charge": -0.89, "hydrogen_bonds_accepted": 0, "angle_from_the_leaving_atom": 92}, {"atoms": "Si6–O8", "group": "OH", "length_ang": 1.631, "bond_order": 0.77, "charge": -0.93, "hydrogen_bonds_accepted": 0, "angle_from_the_leaving_atom": 99}, {"atoms": "Si6–O9", "group": "OH", "length_ang": 1.639, "bond_order": 0.75, "charge": -0.91, "hydrogen_bonds_accepted": 0, "angle_from_the_leaving_atom": 93}, {"atoms": "Si6–O11", "group": "OH₂", "length_ang": 2.131, "bond_order": 0.27, "charge": -0.69, "hydrogen_bonds_accepted": 0, "angle_from_the_leaving_atom": 178}], "other_changing_bonds": [{"atoms": "O5–H19", "length_ang": 1.179, "bond_order": 0.43}, {"atoms": "O10–H19", "length_ang": 1.239, "bond_order": 0.38}]}, {"point": "intermediate 1", "what": "an adduct", "molecules": "Si₂H₉O₈⁺ + 2 H₂O", "free_energy_at_25_C_kJ_per_mol": {"ωB97M-V": 77.7, "PBE0-D3(BJ)": 81.9, "r²SCAN-D4": 78.4, "LC-ωPBE-D3(BJ)": 81.7, "ωB97M-V in C-PCM": 71.9}, "energy_without_thermal_terms_by_ωB97M-V_kJ_per_mol": 14.5, "centre": "Si6", "centre's_charge": 1.9, "centre's_neighbours": [{"atoms": "Si6–O5", "group": "OH(Si), which leaves", "length_ang": 1.821, "bond_order": 0.45, "charge": -0.86, "hydrogen_bonds_accepted": 0}, {"atoms": "Si6–O7", "group": "OH", "length_ang": 1.647, "bond_order": 0.73, "charge": -0.89, "hydrogen_bonds_accepted": 0, "angle_from_the_leaving_atom": 90}, {"atoms": "Si6–O8", "group": "OH", "length_ang": 1.63, "bond_order": 0.77, "charge": -0.93, "hydrogen_bonds_accepted": 0, "angle_from_the_leaving_atom": 97}, {"atoms": "Si6–O9", "group": "OH", "length_ang": 1.64, "bond_order": 0.75, "charge": -0.91, "hydrogen_bonds_accepted": 0, "angle_from_the_leaving_atom": 91}, {"atoms": "Si6–O11", "group": "OH₂", "length_ang": 2.013, "bond_order": 0.33, "charge": -0.68, "hydrogen_bonds_accepted": 0, "angle_from_the_leaving_atom": 178}]}, {"point": "saddle 2", "what": "Between the two ends of its descents, Si6–O5 breaks and H19 moves from O9 to O10.", "unstable_mode_per_cm": "126i", "that_mode_mostly_changes": ["O5–Si6"], "free_energy_at_25_C_kJ_per_mol": {"ωB97M-V": 82.2, "PBE0-D3(BJ)": 85.4, "r²SCAN-D4": 82.2, "LC-ωPBE-D3(BJ)": 86.8, "ωB97M-V in C-PCM": 73.7}, "energy_without_thermal_terms_by_ωB97M-V_kJ_per_mol": 22.0, "centre": "Si6", "centre's_charge": 1.92, "centre's_neighbours": [{"atoms": "Si6–O5", "group": "OH(Si), which leaves", "length_ang": 2.224, "bond_order": 0.23, "charge": -0.87, "hydrogen_bonds_accepted": 0}, {"atoms": "Si6–O7", "group": "OH", "length_ang": 1.623, "bond_order": 0.79, "charge": -0.91, "hydrogen_bonds_accepted": 0, "angle_from_the_leaving_atom": 86}, {"atoms": "Si6–O8", "group": "OH", "length_ang": 1.629, "bond_order": 0.77, "charge": -0.91, "hydrogen_bonds_accepted": 0, "angle_from_the_leaving_atom": 86}, {"atoms": "Si6–O9", "group": "OH₂", "length_ang": 1.773, "bond_order": 0.49, "charge": -0.71, "hydrogen_bonds_accepted": 0, "angle_from_the_leaving_atom": 178}, {"atoms": "Si6–O11", "group": "OH", "length_ang": 1.647, "bond_order": 0.73, "charge": -0.9, "hydrogen_bonds_accepted": 1, "angle_from_the_leaving_atom": 82}], "other_changing_bonds": [{"atoms": "O9–H19", "length_ang": 1.06, "bond_order": 0.58}, {"atoms": "O10–H19", "length_ang": 1.424, "bond_order": 0.24}], "other_imaginary_modes_counted_as_real_per_cm": ["92i"]}, {"point": "the products' complex", "molecules": "2 SiH₄O₄ + H₃O⁺ + H₂O", "energy_without_thermal_terms_by_ωB97M-V_kJ_per_mol": -30.8, "centre": "Si6", "centre's_charge": 1.97, "centre's_neighbours": [{"atoms": "Si6–O5", "group": "OH(Si), which leaves", "length_ang": 3.6, "bond_order": 0, "charge": -0.9, "hydrogen_bonds_accepted": 1}, {"atoms": "Si6–O7", "group": "OH", "length_ang": 1.641, "bond_order": 0.72, "charge": -0.89, "hydrogen_bonds_accepted": 1}, {"atoms": "Si6–O8", "group": "OH", "length_ang": 1.62, "bond_order": 0.79, "charge": -0.93, "hydrogen_bonds_accepted": 0}, {"atoms": "Si6–O9", "group": "OH", "length_ang": 1.625, "bond_order": 0.78, "charge": -0.91, "hydrogen_bonds_accepted": 0}, {"atoms": "Si6–O11", "group": "OH", "length_ang": 1.653, "bond_order": 0.69, "charge": -0.87, "hydrogen_bonds_accepted": 1}]}], "barrier": {"range_over_the_methods_kJ_per_mol": 13.1, "that_range_as_percent_of_ωB97M-V's_barrier": 16, "by_ωB97M-V_it_runs": "from the separate reactants to saddle 2", "its_parts_by_ωB97M-V_kJ_per_mol": {"energy_in_a_vacuum": -62.4, "the_continuum": 84.4, "zero_point_energy": 8.2, "thermal_enthalpy": -1.8, "minus_T_times_entropy": 53.8}, "the_same_rise_by_the_structures'_B3LYP-D4_kJ_per_mol": 89.7}, "rates": [{"celsius": 25, "barrier_by_ωB97M-V_kJ_per_mol": 82.2, "log10_of_the_rate_per_second_with_1_mol_per_L_of_etchant": {"ωB97M-V": -1.6, "PBE0-D3(BJ)": -2.2, "r²SCAN-D4": -1.6, "LC-ωPBE-D3(BJ)": -2.4, "ωB97M-V in C-PCM": -0.1}, "log10_of_the_dilute_rate_constant_from_the_separate_reactants_by_ωB97M-V_L_per_mol_s": -1.6}, {"celsius": 80, "barrier_by_ωB97M-V_kJ_per_mol": 92.2, "log10_of_the_rate_per_second_with_1_mol_per_L_of_etchant": {"ωB97M-V": -0.8, "PBE0-D3(BJ)": -1.2, "r²SCAN-D4": -0.8, "LC-ωPBE-D3(BJ)": -1.5, "ωB97M-V in C-PCM": 0.5}}, {"celsius": 160, "barrier_by_ωB97M-V_kJ_per_mol": 106.7, "log10_of_the_rate_per_second_with_1_mol_per_L_of_etchant": {"ωB97M-V": 0.1, "PBE0-D3(BJ)": -0.3, "r²SCAN-D4": 0.1, "LC-ωPBE-D3(BJ)": -0.5, "ωB97M-V in C-PCM": 1.1}}], "net_reaction": {"about": "That bond's reaction with the neutral reagent, between separate molecules in the continuum with no explicit water, each at 1 mol/L but for water, which is pure. Against eight measured equilibria, ωB97M-V's net reactions are 28 kJ/mol (109%) too favourable for the four in which HF replaces a borate's OH, and 6 (47%) off on average for the rest.", "smiles": "O + O[Si](O)(O)O[Si](O)(O)O >> O[Si](O)(O)O + O[Si](O)(O)O", "free_energy_at_25_C_kJ_per_mol": {"ωB97M-V": 0.0, "PBE0-D3(BJ)": 0.2, "r²SCAN-D4": -0.7, "LC-ωPBE-D3(BJ)": 1.8, "CCSD(T)": 1.7, "ωB97M-V in C-PCM": 1.0}, "energy_without_thermal_terms_by_ωB97M-V_kJ_per_mol": 18.4}, "other_saddles_or_held_points": {"about": "These are the structures' own B3LYP-D4 energies, with no thermal terms, above the reactants' complex. None is on the paths above.", "list": [{"between": ["the reactants' complex", "an adduct"], "is_a_saddle": true, "energy_kJ_per_mol": 52.3, "changing_bonds_ang": ["Si–O 2.28", "O–H 1.05", "O–H 1.48"]}, {"between": ["the products' complex", "an adduct"], "is_a_saddle": true, "energy_kJ_per_mol": 98.5, "changing_bonds_ang": ["O–Si 2.19"]}, {"between": ["the reactants' complex", "the products' complex"], "is_a_saddle": true, "energy_kJ_per_mol": 108.2, "changing_bonds_ang": ["O–Si 2.39"]}, {"between": ["intermediate 1", "an adduct"], "is_a_saddle": true, "energy_kJ_per_mol": 108.4, "changing_bonds_ang": ["O–H 1.18", "O–H 1.25"]}, {"between": ["the products' complex", "an adduct"], "is_a_saddle": true, "energy_kJ_per_mol": 111.6, "changing_bonds_ang": ["O–Si 1.86", "O–H 1.27", "O–H 1.04", "O–H 1.48", "O–H 1.16"]}, {"between": ["the products' complex", "an adduct"], "is_a_saddle": true, "energy_kJ_per_mol": 113.9, "changing_bonds_ang": ["O–Si 1.83", "O–H 1.32", "O–H 2.06", "O–H 1.09", "O–H 1.37", "O–H 1.12"]}]}, "starts_in_the_search": 8949, "series": ["Si–OSi(OH)₃, with OH or F on the centre, in which what changes is the number of F groups on the centre", "Si(OH)–OSi(OH)₃, with OH or OSi(OH)₃ on the centre, in which what changes is the number of OSi(OH)₃ groups on the centre", "Si(OH)₃ bound to another Si through O, in which what changes is the group that leaves", "Si(OH)₃ bound to a glass's dopant through O, in which what changes is the group that leaves", "Si–OSi(OH)₃, with OH or CH₃ on the centre, in which what changes is the number of CH₃ groups on the centre", "M(OH)₃–OM(OH)₃, in which what changes is the element M", "M(OH)₃–OSi(OH)₃, in which what changes is the element M", "Si(OH)₃–OSi(OH)₃ with each etchant"], "structures_ang": {"the separate cluster": ["O -1.557 0.473 2.389", "Si -0.546 -0.387 1.442", "O -1.241 -1.705 0.764", "O 0.661 -0.760 2.476", "O -0.027 0.503 0.187", "Si 0.542 0.548 -1.333", "O -0.601 0.223 -2.450", "O 1.672 -0.627 -1.416", "O 1.112 2.045 -1.658", "H -2.380 0.815 2.008", "H -1.608 -2.391 1.341", "H 1.400 -1.299 2.157", "H -1.300 0.872 -2.620", "H 2.145 -0.771 -2.250", "H 1.728 2.463 -1.038"], "the reactants' complex": ["O -2.403 -0.405 -0.074", "Si -1.768 1.012 0.488", "O -1.223 0.919 2.011", "O -2.953 2.122 0.404", "O -0.556 1.318 -0.547", "Si 0.872 1.226 -1.283", "O 0.807 -0.183 -2.136", "O 1.200 2.495 -2.241", "O 2.001 1.197 -0.100", "O 1.197 -0.307 2.099", "O 0.588 -2.723 1.022", "O -0.650 -2.136 -1.058", "H -3.179 -0.787 0.365", "H -0.352 0.468 2.164", "H -2.860 2.961 0.880", "H 1.519 -0.416 -2.753", "H 0.715 2.616 -3.073", "H 2.945 1.252 -0.316", "H 0.874 -1.872 1.448", "H 1.737 -0.268 2.904", "H 1.671 0.227 1.422", "H 1.400 -3.226 0.853", "H -0.100 -2.417 -0.188", "H -0.067 -1.497 -1.567", "H -1.416 -1.576 -0.725"], "saddle 1": ["O -2.065 -2.458 0.039", "Si -0.530 -1.950 -0.133", "O 0.297 -2.271 1.219", "O 0.134 -2.657 -1.437", "O -0.575 -0.281 -0.345", "Si 0.746 0.859 -0.667", "O 1.715 -0.326 -1.274", "O 1.007 1.400 0.850", "O -0.168 1.754 -1.690", "O -2.694 0.846 -0.058", "O 2.293 2.256 -1.110", "O 0.153 -0.176 2.933", "H -2.666 -2.449 -0.722", "H 0.264 -1.596 1.943", "H 0.933 -2.202 -1.762", "H 2.647 -0.133 -1.450", "H 0.640 0.876 1.601", "H 0.179 2.614 -1.967", "H -1.623 0.242 -0.210", "H -3.179 0.890 -0.902", "H -3.272 0.366 0.562", "H 2.996 2.322 -0.442", "H 2.738 2.230 -1.974", "H 0.760 -0.145 3.691", "H -0.729 -0.012 3.304"], "intermediate 1": ["O -2.041 -2.449 0.031", "Si -0.506 -1.954 -0.150", "O 0.331 -2.263 1.196", "O 0.148 -2.651 -1.461", "O -0.550 -0.273 -0.361", "Si 0.804 0.900 -0.687", "O 1.734 -0.339 -1.248", "O 0.987 1.422 0.847", "O -0.145 1.730 -1.735", "O -2.716 0.881 0.019", "O 2.274 2.215 -1.092", "O 0.101 -0.172 2.901", "H -2.648 -2.443 -0.726", "H 0.277 -1.593 1.925", "H 0.953 -2.204 -1.782", "H 2.672 -0.185 -1.428", "H 0.601 0.890 1.582", "H 0.162 2.597 -2.037", "H -1.495 0.199 -0.210", "H -3.252 0.923 -0.791", "H -3.267 0.411 0.668", "H 2.972 2.306 -0.420", "H 2.712 2.210 -1.961", "H 0.687 -0.123 3.674", "H -0.795 -0.032 3.248"], "saddle 2": ["O 2.472 -2.368 2.045", "Si 1.874 -1.733 0.676", "O 1.316 -2.840 -0.395", "O 3.067 -0.796 0.088", "O 0.498 -0.856 0.915", "Si -0.601 0.133 -0.745", "O -1.484 0.845 0.416", "O -0.913 -1.370 -1.290", "O -1.541 0.916 -2.029", "O -2.430 3.234 -1.960", "O 0.896 0.735 -1.078", "O -0.483 0.406 2.972", "H 2.020 -3.110 2.474", "H 1.924 -3.349 -0.954", "H 2.737 -0.088 -0.498", "H -1.235 0.784 1.361", "H -0.283 -2.080 -1.051", "H -1.492 0.598 -2.946", "H -1.907 1.910 -1.986", "H -1.724 3.889 -1.826", "H -3.035 3.354 -1.209", "H 0.983 1.265 -1.885", "H 0.275 -0.459 1.806", "H 0.034 1.074 3.450", "H -0.969 -0.093 3.650"], "the products' complex": ["O 2.695 -2.383 1.027", "Si 1.315 -1.630 0.609", "O 0.245 -2.732 0.084", "O 0.806 -0.798 1.943", "O 1.481 -0.486 -0.548", "Si -1.989 0.120 -1.294", "O -2.034 -1.282 -0.442", "O -0.631 0.077 -2.176", "O -3.273 0.382 -2.254", "O -0.078 1.624 1.576", "O -2.019 1.331 -0.168", "O 1.997 2.136 0.108", "H 3.087 -3.042 0.433", "H -0.638 -2.372 -0.166", "H 0.695 -1.248 2.796", "H -2.697 -1.404 0.256", "H 0.206 -0.141 -1.697", "H -3.386 -0.131 -3.069", "H 2.805 2.412 0.572", "H 0.193 0.682 1.830", "H -0.858 1.538 0.936", "H -2.341 2.209 -0.429", "H 0.709 1.969 1.031", "H 1.814 0.417 -0.324", "H 1.896 2.753 -0.636"]}, "run_times": ["search by a learned potential (OrbMol-v2) plus a model of solvation (25 atoms): 591 s on 32 vCPUs (AMD EPYC).", "convergence of saddles, with the descents to their ends, by B3LYP-D4 in C-PCM water, in PySCF, 10 runs (25 atoms): 217 to 864 s each on 8 vCPUs (AMD EPYC, Intel Xeon).", "relaxation of the lowest candidates by B3LYP-D4 in C-PCM water, in PySCF, 4 runs (15 to 25 atoms): 308 to 433 s each on 8 vCPUs (AMD EPYC, Intel Xeon).", "vibrations by B3LYP-D4 in C-PCM water, in PySCF, 6 runs (15 to 25 atoms): 172 to 991 s each on 16 vCPUs (AMD EPYC, Intel Xeon).", "def2-TZVPD single points in PySCF, in four functionals in SMD water, and in ωB97M-V also in C-PCM and a vacuum, 13 runs (3 to 25 atoms): 18 to 1,214 s each on 4 vCPUs (AMD EPYC, Intel Xeon).", "search by a learned potential (OrbMol-v2) plus a model of solvation, 2 runs (10 to 15 atoms): 152 to 163 s each on 16 vCPUs (AMD EPYC).", "relaxation of the lowest candidates by B3LYP-D4 in C-PCM water, in PySCF, 3 runs (3 to 10 atoms): 17 to 128 s each on 4 vCPUs (AMD EPYC, Intel Xeon).", "vibrations by B3LYP-D4 in C-PCM water, in PySCF, 3 runs (3 to 10 atoms): 7 to 80 s each on 4 vCPUs (AMD EPYC).", "search by a learned potential (OrbMol-v2) plus a model of solvation, 2 runs (3 to 9 atoms): 10 to 208 s each on 4 vCPUs (AMD EPYC)."]}